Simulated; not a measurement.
{"formula": "CoPt5P", "space_group": "P4/mmm", "property": "relaxed structure and formation energy", "method": {"name": "r²SCAN", "program": "our DFT code", "known_error": "On magnetic metals in our tests, it missed measured formation enthalpies by 0.08 eV per atom and volumes by 2% on average. Its competing phases and elements may have used any of our builds. Put on one zero, their energies agreed within 0.13 meV per atom in nine of ten, but about one magnetic run in fifty ended in another state."}, "notes": ["A learned potential took the relaxation's first steps, and DFT finished it. No distortion of lower symmetry was looked for, except any that an order of spins or orbitals brings, so the crystal may be unstable against one.", "The values with spin–orbit coupling rest on a further run, with no atom moved and the spins started along c. All the others leave it out. In our tests on six compounds, our DFT code and VASP differed by 0.01 eV per atom on average in the coupling's effect on the formation energy.", "The hull is built from a list of measured and predicted phases of these elements, in the same method. Most of those were relaxed by a learned potential and then loosely by DFT, which in a few left the potential's cell as it was.", "In our tests the cohesive energies of 22 transition metals missed by 0.4 eV per atom on average, and a compound carries its elements' errors in proportion.", "The states at the Fermi level are averaged over about 0.1 eV.", "A label such as Pt1 counts that element's sites, in the structure's order.", "Our list of phases has no other structure of this formula, so none was compared.", "r²SCAN puts the magnetic metals Cr, Fe and Co too low in energy beside many of their compounds, so one that has been made can seem unstable, most of all where that element is among its competing phases. In our tests, the formation energies of CoSb, Co₂P, Zr₂Co, HfCo₂, FeGe, FeSi and Cr₃Si lay about 0.1 to 0.2 eV per atom above measured ones, but those of Pt's alloys with Cr or Fe (CrPt₃, FePt, FePt₃ and Fe₃Pt) lay about as far below.", "r²SCAN can give a metal moments that are too large, or that the real one lacks, and can choose the wrong order."], "values": {"formation_energy_eV_per_atom": -0.306, "energy_above_hull_meV_per_atom": 0, "cohesive_energy_eV_per_atom": 5.52, "band_gap_eV": 0.0, "states_at_fermi_level_per_eV_per_atom": 0.43, "unenhanced_sommerfeld_coefficient_mJ_per_K2_per_mol_of_atoms": 1.01, "density_g_per_cm3": 16.97, "volume_Å3_per_atom": 14.89, "magnetic_order": "antiferromagnetic", "kind_of_order_is_decided_in_this_method": true, "net_moment_μB_per_formula_unit": 0.0, "formation_energy_with_spin_orbit_eV_per_atom": -0.274, "band_gap_with_spin_orbit_eV": 0.0, "states_at_fermi_level_with_spin_orbit_per_eV_per_atom": 0.43, "dimensions_of_bonding": 3, "is_polar": false, "nearest_neighbours_Å": {"Pt–P": 2.43, "Co–Pt": 2.74}, "neighbours": {"Co": "12 Pt (4 at 2.74 and 8 at 2.78 Å) [cuboctahedron]", "Pt1": "4 Co at 2.74 Å and 8 Pt at 2.78 Å [cuboctahedron]", "Pt2": "2 P at 2.43 Å (106° apart), 7 Pt (4 at 2.74, 2 at 2.78 and 1 at 2.93 Å) and 2 Co at 2.78 Å", "P": "8 Pt at 2.43 Å [PPt₈ cube]"}, "shortest_distances_of_other_pairs_Å": {"Co–Co": 3.88}, "lowest_mixture_of_other_formulas": [{"formula": "Pt5P2", "space_group": "C2/c", "share_of_atoms": 0.5, "formation_energy_eV_per_atom": -0.445, "structure_is_from": "the Materials Project"}, {"formula": "CoPt2", "space_group": "I4/mmm", "share_of_atoms": 0.286, "formation_energy_eV_per_atom": -0.152, "structure_is_from": "Alexandria"}, {"formula": "Co2Pt7", "space_group": "Fmmm", "share_of_atoms": 0.214, "formation_energy_eV_per_atom": -0.123, "structure_is_by_analogy": true}], "energy_above_that_mixture_meV_per_atom": -13}, "structure": {"cell": {"a": 3.88, "c": 6.923}, "sites": [["Co", "1a", 0, 0, 0], ["Pt", "1c", 0.5, 0.5, 0], ["Pt", "4i", 0, 0.5, 0.2885], ["P", "1d", 0.5, 0.5, 0.5]], "relaxed_in": "r²SCAN", "before_relaxation": {"source": "a calculated one from the Alexandria database", "space_group": "P4/mmm", "cell": {"a": 3.918, "c": 6.918}, "sites": [["Co", "1a", 0, 0, 0], ["Pt", "1c", 0.5, 0.5, 0], ["Pt", "4i", 0, 0.5, 0.2875], ["P", "1d", 0.5, 0.5, 0.5]]}}, "notes_on_the_results": {"notes": ["The formation energy is relative to ferromagnetic fcc Co (lower in r²SCAN than its usual form), fcc Pt and black P (measured enthalpies usually start from red P or else from white P, which lies higher)."]}, "run_times": {"relaxation_and_ground_state": ["The learned potential PET-OMat, first guess at the structure, which DFT may not use (7 atoms): 11 s on 4 vCPUs (AMD EPYC).", "Our DFT code, r²SCAN single point, 11 runs: from 6 s (7 atoms, 392 k-points, light settings) to 27 s (14 atoms, 200 k-points, spin-polarised, light settings) on 4 vCPUs (AMD EPYC), summing to 2.6 min.", "Our DFT code, r²SCAN single point, 6 runs (spin-polarised): from 15 s (14 atoms, 216 k-points, light settings) to 55 s (28 atoms, 256 k-points) on 16 vCPUs (AMD EPYC), summing to 3.0 min.", "Our DFT code, r²SCAN relaxation, 4 runs (spin-polarised): from 7 s (7 atoms, 384 k-points, 4 steps) to 2.5 min (28 atoms, 256 k-points, 4 steps) on 16 vCPUs (AMD EPYC), summing to 4.0 min.", "Our DFT code, r²SCAN single point with band energies (28 atoms, 256 k-points, bands at 122 k-points, spin-polarised): 2.4 min on 16 vCPUs (AMD EPYC).", "Our DFT code, r²SCAN single point with density of states (28 atoms, 60 k-points, 480-point k-mesh for the density of states, spin-polarised): 63 s on 16 vCPUs (AMD EPYC).", "Our DFT code, r²SCAN+SOC single point with density of states (28 atoms, 60 k-points, 480-point k-mesh for the density of states): 3.7 min on 16 vCPUs (AMD EPYC).", "Together these used 4.0 vCPU-hours."]}}